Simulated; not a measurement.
{"formula": "RuRh3Ga4", "space_group": "P4/mmm", "property": "plasma frequency and Fermi velocity", "method": {"name": "r²SCAN", "program": "The DFT code and BoltzTraP2 26.3.1", "known_error": "In our tests on 28 metals, its plasma frequencies missed the measured ones by 13% in the median and were mostly too high, most of all in the magnets Fe and FeSn, at 1.7 and 2.6 times the measured."}, "notes": ["BoltzTraP2 interpolated the bands from 189 irreducible k-points. The sums over the Fermi surface are at 300 K, without spin–orbit coupling. The plasma frequency is Drude's, unscreened. All electrons are taken to have one mean free path λ, which isn't calculated. Correlations that make electrons heavier are left out."], "structure": {"cell": {"a": 4.239, "c": 5.999}, "sites": [["Ru", "1a", 0, 0, 0], ["Rh", "1b", 0, 0, 0.5], ["Rh", "1c", 0.5, 0.5, 0], ["Rh", "1d", 0.5, 0.5, 0.5], ["Ga", "4i", 0, 0.5, 0.247]], "relaxed_in": "r²SCAN", "starting_structure": "a calculated one from the Alexandria database"}, "values": {"plasma_frequency_eV": 4.88, "rms_fermi_velocity_1e5_m_per_s": 7.47, "resistivity_times_mean_free_path_1e-16_ohm_m2": 18.9, "lowest_plasma_frequency_eV": 4.87, "highest_plasma_frequency_eV": 4.89, "resistivity_times_mean_free_path_along_best_axis_1e-16_ohm_m2": 17.5, "resistivity_times_mean_free_path_along_worst_axis_1e-16_ohm_m2": 19.8}, "ground_state": {"method": "r²SCAN", "program": "dft", "energy_above_hull_meV_per_atom": 0, "magnetic_order": "none"}, "notes_on_the_results": {"notes": ["The plasma frequency is 4.87 eV in the ab plane and 4.89 along c, with a root mean square of 4.88. On their own k-mesh, these sums have 0.22 states per eV and atom at the Fermi level.", "The resistivity times λ is 19.8 × 10⁻¹⁶ Ω m² in the ab plane and 17.5 along c, with a harmonic mean of 18.9."]}, "run_times": {"this_property": ["r²SCAN single point with band energies, 2 runs (8 atoms, 392 k-points): 14 s (bands at 75 k-points) and 14 s (bands at 189 k-points) on 4 vCPUs (AMD EPYC).", "r²SCAN single point with band energies (8 atoms, 392 k-points, bands at 320 k-points): 12 s on 16 vCPUs (AMD EPYC).", "BoltzTraP2, band interpolation and Boltzmann transport, 2 runs (8 atoms, 6 bands): 8 s (75 irreducible k-points) and 8 s (189 irreducible k-points) on 4 vCPUs (AMD EPYC).", "Together these used 6.1 vCPU-minutes."]}}